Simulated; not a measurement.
{"formula": "Ca3Cu6Al2", "space_group": "Im-3m", "property": "plasma frequency and Fermi velocity", "method": {"name": "r²SCAN", "program": "The DFT code and BoltzTraP2 26.3.1", "known_error": "In our tests on 28 metals, its plasma frequencies missed the measured ones by 13% in the median and were mostly too high, most of all in the magnets Fe and FeSn, at 1.7 and 2.6 times the measured."}, "notes": ["BoltzTraP2 interpolated the bands from 946 irreducible k-points. The sums over the Fermi surface are at 300 K, without spin–orbit coupling. The plasma frequency is Drude's, unscreened. All electrons are taken to have one mean free path λ, which isn't calculated. Correlations that make electrons heavier are left out."], "structure": {"cell": {"a": 9.222}, "sites": [["Ca", "12e", 0.2913, 0, 0], ["Cu", "24h", 0, 0.3277, 0.3277], ["Al", "8c", 0.25, 0.25, 0.25]], "relaxed_in": "r²SCAN", "starting_structure": "a calculated one from the Alexandria database"}, "values": {"plasma_frequency_eV": 4.13, "rms_fermi_velocity_1e5_m_per_s": 4.63, "resistivity_times_mean_free_path_1e-16_ohm_m2": 14.5}, "ground_state": {"method": "r²SCAN", "program": "dft", "energy_above_hull_meV_per_atom": 48, "magnetic_order": "none"}, "notes_on_the_results": {"notes": ["On their own k-mesh, these sums have 0.54 states per eV and atom at the Fermi level."]}, "run_times": {"this_property": ["r²SCAN single point with band energies, 12 runs (22 atoms, 5×5×5 k-mesh): from 10 s (bands at 16 k-points) to 81 s (bands at 320 k-points) on 16 vCPUs, summing to 8.1 min.", "BoltzTraP2, band interpolation and Boltzmann transport, 6 runs (22 atoms, 10 bands): from 3 s (16 irreducible k-points) to 26 s (946 irreducible k-points) on 4 vCPUs (AMD EPYC), summing to 58 s.", "Together these used 2.2 vCPU-hours."]}}